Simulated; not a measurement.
{"formula": "CoGa3", "space_group": "P4_2/mnm", "property": "an error bar on a formation energy", "method": {"name": "BEEF-vdW's ensemble, starting from the crystal as relaxed in r²SCAN", "program": "VASP 6.6.1", "settings": {"compare": "elements"}, "run_in": "BEEF-vdW", "as_run": ["Energies in BEEF-vdW, by VASP. Each spread is one standard deviation over its ensemble of functionals, with the structures and densities held.", "The crystal was relaxed again in BEEF-vdW, without spin, as its ground state had no moments, and its volume grew by 6.4%."], "by_quantity": ["formation energy: BEEF-vdW, with its ensemble's spread"], "in_general": "The crystal, its elements and competing phases are relaxed in BEEF-vdW, which has an ensemble of variants (Wellendorff et al., 2012). All variants are GGAs with the same dispersion, so their spread misses shared errors. Of our 124 nonmagnetic compounds, 65% had a measured enthalpy within one spread. BEEF-vdW's formation enthalpies averaged 0.18 eV per atom too shallow for insulators, 0.12 for carbides, nitrides and borides, and about right for intermetallics. VASP gives the energies, their parts, forces and stresses, and ASE makes the ensemble's members from the parts. Our own scripts step the structures to their minima, take differences between phases, and work out the members' spread and shares."}, "notes": ["Energies in BEEF-vdW, by VASP. Each spread is one standard deviation over its ensemble of functionals, with the structures and densities held.", "It wasn't set against any competing phase."], "structure": {"cell": {"a": 6.179, "c": 6.404}, "sites": [["Co", "4f", 0.1561, 0.1561, 0], ["Ga", "4c", 0, 0.5, 0], ["Ga", "8j", 0.3481, 0.3481, 0.2578]], "relaxed_in": "r²SCAN", "starting_structure": "a measured one from the Crystallography Open Database"}, "values": {"formation_energy_in_BEEF-vdW_in_eV_per_atom": -0.204, "spread_of_the_formation_energy_over_BEEF-vdW's_ensemble_in_eV_per_atom": 0.082}, "notes_on_the_results": {"notes": ["The crystal was relaxed again in BEEF-vdW, without spin, as its ground state had no moments, and its volume grew by 6.4%.", "Formation energy: −0.204 eV per atom, with a spread of 0.082, from ferromagnetic hcp Co (space group P6_3/mmc) and α-Ga (space group Cmce)."], "on_the_method": {"uncertainty_of_the_calculation": {"formation energy": "0.08 eV per atom"}}}, "run_times": {"this_calculation": ["VASP, BEEF-vdW single point, 2 runs (16 atoms): 29 s (3×3×3 k-mesh, light settings) and 2.1 min (192 k-points) on 32 vCPUs.", "The learned potential PET-OMat, finite-difference Hessian to precondition DFT's relaxation (16 atoms): 8 s on 4 vCPUs (AMD EPYC).", "VASP, BEEF-vdW relaxation (16 atoms, 5×5×5 k-mesh, 4 steps): 3.2 min on 32 vCPUs (Intel Xeon).", "VASP, BEEF-vdW single point with its error ensemble (16 atoms, 192 k-points): 2.1 min on 32 vCPUs (AMD EPYC).", "VASP, BEEF-vdW single point with its error ensemble, 2 runs: 63 s (2 atoms, 5,733 k-points, spin-polarised) and 2.6 min (4 atoms, 1,440 k-points) on 16 vCPUs.", "Together these used 5.2 vCPU-hours."]}}